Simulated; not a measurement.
{"formula": "Nd4Mg3Co2", "space_group": "P2/m", "property": "orbital make-up of the electronic states", "method": {"name": "r²SCAN, with Löwdin's projections of the states", "program": "our DFT code", "known_error": "In our tests on 61 crystals, our DFT code and VASP agreed within 0.05 eV on a centre and 1 point on a share nine times in ten, but another choice of orbitals often changes a share by 10 to 60% of itself, and typically moves a centre by 0.1 eV, or by 0.3 for an early metal's d and 0.7 for a metal's p."}, "notes": ["Our DFT code projects the states on free atoms' orbitals, made orthogonal by Löwdin's method, and our own script averages over energy, so counts and shares are approximate.", "A shell's centre is the mean energy of the middle 80% of its filled states, over all its element's atoms, and its marks are the means around their 10% and 90% points. Its count includes its share of the bonds, so a formally empty shell has one too.", "Energies are from the Fermi level, and states are counted down to −12 eV, or −17 for Nd 5d. A shell may have gaps between its marks, so its centre is a mean and needn't be a level. Weight in a distant band can pull a mark far out, and the centre too.", "Densities of states are of both spins, and are converged to about 5%, except beside narrow peaks and in dips. Those at the Fermi level are averaged over about 0.1 eV, so beside a steep edge they take in its tail.", "The rest of the states lies in shells that aren't named, such as most elements' outer s, or in no orbital, as between the atoms. Most metals' empty p shells aren't projected on, so their neighbours' counts and shares take in part of that weight.", "The d shell of Nd is wide enough to take in part of the neighbours' states, so its weight in the filled states and at the Fermi level can be too high.", "The remaining notes are on the crystal's structure and ground state.", "Nd is calculated as trivalent, with its 4f electrons held in the core, so their moment and levels are left out. Its PAW file is pslibrary's, regenerated with an added f projector that was set by agreement with VASP.", "r²SCAN puts the magnetic metals Cr, Fe and Co too low in energy beside many of their compounds, so one that has been made can seem unstable, most of all where that element is among its competing phases.", "r²SCAN can give a metal moments that are too large, or that the real one lacks, and can choose the wrong order."], "caution": "The crystal's structure or ground state is in some doubt; see the notes after the results.", "structure": {"cell": {"a": 7.776, "b": 3.749, "c": 8.506, "beta": 109.25}, "sites": [["Nd", "2m", 0.0916, 0, 0.7203], ["Nd", "2m", 0.3928, 0, 0.1835], ["Mg", "1b", 0, 0.5, 0], ["Mg", "2n", 0.2981, 0.5, 0.5032], ["Co", "2n", 0.3537, 0.5, 0.9007]], "relaxed_in": "r²SCAN", "starting_structure": "a calculated one from the Materials Project"}, "values": {"filled_shells": {"Nd 5d": {"electrons_per_atom": 2.6, "centre_eV": -1.48, "lower_mark_eV": -3.2, "upper_mark_eV": -0.3}, "Co 3d": {"electrons_per_atom": 7.9, "centre_eV": -1.94, "lower_mark_eV": -3.2, "upper_mark_eV": -0.8}}, "states_at_the_fermi_level_per_eV_per_atom": 0.82, "mean_states_per_eV_per_atom_in_ranges_from_the_fermi_level": {"−1.5 to 0 eV": 0.99, "−0.3 to 0 eV": 0.75, "0 to 0.3 eV": 0.92, "0 to 1.5 eV": 0.82}, "shares_at_the_fermi_level_percent": {"Nd 5d": 59, "Co 3d": 14, "the rest": 27}, "states_at_the_fermi_level_per_eV_per_atom_of_its_element": {"Nd 5d": 1.09, "Co 3d": 0.51}}, "ground_state": {"method": "r²SCAN", "program": "our DFT code", "energy_above_hull_meV_per_atom": 35, "magnetic_order_without_4f_moments": "antiferromagnetic", "kind_of_order_is_decided_in_this_method": false}, "notes_on_the_results": {"notes": ["Within 1.5 eV of the Fermi level the density of states, per eV and atom and averaged over about 0.1 eV, is highest (1.32) at −1.30 eV. Within 1.5 eV of the Fermi level it is lowest (0.61) at +0.75 eV.", "The remaining notes are on the crystal's structure and ground state.", "The magnetic order is undecided, since the lowest states are too close to rank with confidence."]}, "run_times": {"this_property": ["Our DFT code, r²SCAN single point with density of states (18 atoms, 150 k-points, 648-point k-mesh for the density of states, spin-polarised): 2.0 min on 16 vCPUs (AMD EPYC)."]}}